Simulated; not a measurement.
{"formula": "NaSbTe2", "space_group": "R-3m", "property": "refractive index and optical absorption", "method": {"name": "r²SCAN with spin–orbit coupling, by independent particles, with the shift that would give HSE06's gap without the coupling, and without excitons, local fields or phonons", "program": "dft", "known_error": "In our tests it missed 15 measured gaps of compounds of Tl, Pb or Bi by 0.4 eV on average, mostly too low, and eight refractive indices were 4% too high."}, "notes": ["Each transition is smeared by 0.1 eV, which limits how well an onset is placed.", "The onsets share the error of HSE06's gap. In our tests on 150 semiconductors to which it gave 1 to 4 eV, HSE06 missed the measured gap by 0.3 eV on average, and was up to about 1 eV too narrow in ionic ones.", "The remaining notes are on the crystal's structure and ground state.", "Without spin–orbit coupling, a narrow gap in r²SCAN+rVV10 of a compound of Sb, Te, Hg or Tl can be too wide as well as too narrow.", "With spin–orbit coupling a gap in r²SCAN+rVV10 is usually too narrow, so it needn't be nearer the real one than the gap without."], "values": {"refractive_index_at_long_wavelengths": 3.99, "electronic_permittivity": 15.9, "refractive_index_at_589_nm": 5.56, "refractive_index_at_589_nm_by_polarisation": {"across c": 6.06, "along c": 4.52}, "birefringence_at_long_wavelengths": 0.64, "birefringence_at_589_nm": 1.538, "abbe_number": null, "onset_of_direct_absorption_at_1_per_μm_eV": 1.24, "onset_above_band_gap_eV": 0.25, "onset_of_direct_absorption_at_10_per_μm_eV": 1.45, "direct_absorption_at_589_nm_per_μm": 36, "efficiency_of_an_ideal_solar_cell_0.5_μm_thick_by_direct_absorption_percent": 24.8}, "structure": {"cell": {"a": 4.373, "c": 22.466}, "sites": [["Na", "3a", 0, 0, 0], ["Sb", "3b", 0, 0, 0.5], ["Te", "6c", 0, 0, 0.2452]], "relaxed_in": "r²SCAN+rVV10", "starting_structure": "a calculated one from the Materials Project"}, "ground_state": {"method": "r²SCAN+rVV10", "program": "dft", "energy_above_hull_meV_per_atom": 0, "magnetic_order": "none"}, "notes_on_the_results": {"notes": ["Every transition is moved up by 0.20 eV, which without the coupling would make the least direct gap 1.46 eV, as in HSE06. The coupling narrows r²SCAN's least direct gap by 0.27 eV, to 0.98 eV, which the shift makes 1.19 eV. It narrows r²SCAN's band gap by 0.18 eV, and the same change turns the 1.17 eV in HSE06 into 0.99 eV.", "The polarisations' onsets lie close together: their spread, from where one reaches 1 per μm to where all do, is 0.07 eV.", "Up to 8 eV, the mean ε₂, smoothed by 0.1 eV, has a peak of 28 at 2.8 eV.", "Light of 589 nm lies above the direct gap, so the index there is the real part of a complex one, which we haven't tested and which can change fast with the wavelength. The mean index doesn't rise from 656 nm to 486, where it is 4.98 and 4.67, so it has no Abbe number.", "Sunlight (AM1.5G) offers 48.8 mA/cm² above the band gap of 0.99 eV, of which a film 500 nm thick on a mirror, with no reflection at its front, absorbs 38.8 by direct transitions. With only the radiative loss of a perfect absorber with that gap, a film's efficiency would be 24.8%.", "Without the coupling, by the same functional and shift, absorption would reach 1 per μm at 1.47 eV, which is 0.30 eV above its band gap of 1.17 eV; at 589 nm the absorption would be 31 per μm and the index 5.52; a film's efficiency would be 24.0%."]}, "run_times": {"this_property": ["r²SCAN single point, 2 runs (4 atoms): 6 s (81 k-points) and 6 s (338 k-points) on 4 vCPUs (Intel Xeon).", "r²SCAN single point with band energies, 3 runs (4 atoms, 81 k-points): from 4 s (bands at 30 k-points) to 16 s (bands at 51 k-points) on 4 vCPUs (Intel Xeon), summing to 30 s.", "HSE06 single point with band energies (4 atoms, 108 k-points, bands at 8 k-points): 14 s on 16 vCPUs (Intel Xeon).", "r²SCAN+SOC single point with band energies (4 atoms, 81 k-points, with a search for the band edges over many further k-points): 9 s on 16 vCPUs (Intel Xeon).", "r²SCAN+SOC single point with independent-particle optics (4 atoms, 256 k-points, 16,384-point k-mesh for the optics, 102 bands): 4.1 min on 16 vCPUs (Intel Xeon).", "r²SCAN single point with independent-particle optics (4 atoms, 256 k-points, 16,384-point k-mesh for the optics, 51 bands): 36 s on 16 vCPUs (Intel Xeon).", "r²SCAN single point with independent-particle optics (4 atoms, 196 k-points, 51 bands, k·p interpolation between the k-points): 27 s on 4 vCPUs (Intel Xeon).", "Together these used 86 vCPU-minutes."]}}